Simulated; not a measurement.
{"formula": "Sr2TeSe", "space_group": "P4/mmm", "property": "refractive index and optical absorption", "method": {"name": "r²SCAN+rVV10 by independent particles, moved to HSE06's gap, without excitons, local fields, phonons or spin–orbit coupling", "program": "dft", "known_error": "In our tests on 54 crystals with direct gaps over 1.2 eV, it missed the refractive index measured below the gap by 3% on average, while Abbe numbers were about a quarter too high, and absorption near the edge was often only half the measured."}, "notes": ["If p, d or f levels of Te form a band edge, spin–orbit coupling mixes them, which can brighten a weak or forbidden transition, though not one that parity forbids, and can shrink the spread between polarisations.", "The onsets share the error of HSE06's gap. In our tests on 150 semiconductors to which it gave 1 to 4 eV, HSE06 missed the measured gap by 0.3 eV on average, and was up to about 1 eV too narrow in ionic ones.", "The remaining notes are on the crystal's structure and ground state.", "The gap in r²SCAN+rVV10 is typically 20 to 30% too narrow, by our tests.", "With spin–orbit coupling a gap in r²SCAN+rVV10 is usually too narrow, so it needn't be nearer the real one than the gap without."], "caution": "Some of these results are doubtful; see the notes after them.", "values": {"refractive_index_at_long_wavelengths": 2.26, "electronic_permittivity": 5.1, "refractive_index_at_589_nm": 2.4, "refractive_index_at_589_nm_by_polarisation": {"across c": 2.4, "along c": 2.39}, "birefringence_at_long_wavelengths": 0.006, "birefringence_at_589_nm": 0.011, "abbe_number": null, "onset_of_direct_absorption_at_1_per_μm_eV": 3.33, "onset_above_band_gap_eV": 0.67, "onset_of_direct_absorption_at_10_per_μm_eV": 3.47, "direct_absorption_at_589_nm_per_μm": 0, "efficiency_of_an_ideal_solar_cell_0.5_μm_thick_by_direct_absorption_percent": 4.0}, "structure": {"cell": {"a": 4.575, "c": 6.471}, "sites": [["Sr", "1a", 0, 0, 0], ["Sr", "1d", 0.5, 0.5, 0.5], ["Te", "1b", 0, 0, 0.5], ["Se", "1c", 0.5, 0.5, 0]], "relaxed_in": "r²SCAN+rVV10", "starting_structure": "a calculated one from the Alexandria database"}, "ground_state": {"method": "r²SCAN+rVV10", "program": "dft", "energy_above_hull_meV_per_atom": 43, "magnetic_order": "none"}, "notes_on_the_results": {"notes": ["Every transition is moved up by 0.40 eV, which makes the least direct gap 2.66 eV, as in HSE06. That is also its band gap.", "The transition across r²SCAN+rVV10's least direct gap, at Γ, is weak: its Kane energy 2|p|²/m is 0.48 eV, as a mean over polarisations (0.72 across c and 0.00 along c). That is summed over the 3 transitions within about 0.03 eV of the lowest. The first transition at that point whose mean Kane energy is 1 eV or more lies 0.69 eV higher.", "Direct absorption that is under 1 per μm, but can still matter in a thick piece, begins at the least direct gap of 2.66 eV.", "Some polarisation reaches 1 per μm at 3.22 eV, and at 3.37 eV all of them do, a spread of 0.15 eV. By axis, it is first reached at 3.22 eV across c and 3.37 eV along c.", "Up to 10 eV, the mean ε₂, smoothed by 0.1 eV, has peaks of 7.5 at 5.8 eV and 7.6 at 6.4 eV.", "The mean index rises by 0.1265 from 656 to 486 nm, for an Abbe number of 11.1, which doesn't count, since the crystal absorbs at or near those wavelengths.", "Sunlight (AM1.5G) offers 4.4 mA/cm² above the band gap of 2.66 eV, of which a film 500 nm thick on a mirror, with no reflection at its front, absorbs 1.9. With only the radiative loss of a perfect absorber with that gap, a film's efficiency would be 4.0%.", "Spin–orbit coupling, which is left out, narrows the least direct gap by 0.25 eV, and may move the onsets by as much.", "The remaining notes are on the crystal's structure and ground state.", "Another structure of this formula, one from Alexandria in space group R-3m, lies 26 meV per atom below the crystal."]}, "run_times": {"this_property": ["HSE06 single point with band energies (4 atoms, 64 k-points, bands at 1 k-point): 11 s on 16 vCPUs (AMD EPYC).", "r²SCAN+rVV10 single point with independent-particle optics (4 atoms, 108 k-points, 60 bands, k·p interpolation between the k-points): 23 s on 4 vCPUs (AMD EPYC).", "r²SCAN+rVV10 single point with independent-particle optics (4 atoms, 108 k-points, 1 k-point for the optics, 19 empty bands): 9 s on 4 vCPUs (AMD EPYC).", "Together these used 5.1 vCPU-minutes."]}}